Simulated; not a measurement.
{"formula": "SrY2O4", "space_group": "Cmcm", "property": "doping limits", "method": {"name": "r²SCAN supercells of the charged native defects, at one k-point, corrected for their size, and set against HSE06's band edges", "program": "VASP 6.6.1, with our DFT code for the band edges and the permittivity, and pydefect 0.10.1 for the correction", "known_error": "Where two crystals' limits differed by 0.75 eV or more, the one with the lower value had reached the higher measured carrier density in 26 of 26 p-type pairs, mostly against three oxides, and 36 of 47 n-type ones, and in wide gaps the limits can be too hopeful by 0.7 eV or more."}, "notes": ["The limits are from vacancies of Sr, Y and O; interstitial Sr, Y and O; the antisites O on Sr, O on Y, Sr on O, Y on O, Y on Sr and Sr on Y. Net charges are in brackets, with any spin. With its electrons paired, each is taken at its usual charges, or, if it has none, at growing charges of both signs, up to one that is too great for it, and beyond 4 only as far as its ions' full charges lead. Unpaired electrons are tried where one of those states has a level for them. A listed state needn't be the defect's stable one anywhere in the gap, and at a high charge may include carriers that the host traps beside it. The supercell has 70 atoms, and its images lie 10.1 Å apart. There, at one mean-value k-point, away from Γ, VASP relaxed 82 defect structures with PBEsol, and then, with r²SCAN, each defect's best at each charge that it held. A relaxation stops, often at its first step in the second functional, once it is predicted to gain under 4 meV more in the first or 8 meV in the second, and that gain is counted. One that runs out of steps may have up to 50 meV left. The size correction (after Kumagai and Oba) uses a static permittivity of 16.2 to 19.2 by axis.", "A limit is the Fermi level at which the first of these native defects costs nothing, and says nothing of whether a dopant dissolves or is shallow.", "The remaining notes are on the crystal's structure and ground state.", "The gap in r²SCAN is typically 20 to 30% too narrow, by our tests."], "caution": "Some of these results are doubtful; see the notes after them.", "structure": {"cell": {"a": 3.363, "b": 11.15, "c": 11.096}, "sites": [["Sr", "4c", 0, 0.1128, 0.25], ["Y", "8f", 0, 0.3669, 0.0727], ["O", "4a", 0, 0, 0], ["O", "4c", 0, 0.4545, 0.25], ["O", "8f", 0, 0.2645, 0.6087]], "relaxed_in": "r²SCAN", "starting_structure": "a calculated one from the Alexandria database"}, "values": {"host_band_gap_eV": 4.7, "p_type_limit_above_valence_band_eV": 1.27, "n_type_limit_below_conduction_band_eV": -0.28, "growth_for_these_limits": "the best for each doping"}, "ground_state": {"method": "r²SCAN", "program": "our DFT code", "energy_above_hull_meV_per_atom": 32, "magnetic_order": "none"}, "notes_on_the_results": {"notes": ["Aligned by the mean electrostatic potential, HSE06's valence-band top lies 0.76 eV below r²SCAN's, and its conduction-band bottom 0.26 eV above r²SCAN's, whose gap is 3.68 eV with the supercell's settings. The chemical potentials are bounded by the crystal's competing phases, calculated in our DFT code with r²SCAN at 0 K, and by O₂ at 1000 K and 1 bar, with free energies from CODATA and the NIST-JANAF tables. Any lower form of its own formula is ignored. These energies put the crystal 22 meV per atom above its competing phases of other formulas, which is within the functional's error, so it is taken as level with them, which narrows the chemical potentials' range or fixes them.", "p-type limit: 1.27 eV, counted from the valence-band top into the gap. With the Fermi level there, Y on Sr (+) costs nothing. This is with chemical potentials, counted from the elements at 0 K, of −4.85 eV for Sr, −8.03 eV for Y and −1.10 eV for O, in equilibrium with O₂ gas at 1000 K and 1 bar, solid SrO from the Materials Project and solid Y₂O₃ from the Materials Project.", "In that growth, with the Fermi level at the valence-band top, the formation energies, in the order in which the donors would pin it, are −1.27 eV for Y on Sr (+), −1.33 eV for the O vacancy (2+), 0.72 eV for Sr on O (4+), 0.63 eV for interstitial Y (3+), 1.21 eV for Y on O (5+), 3.37 eV for Y on O (4+, spin 1/2), 2.32 eV for interstitial Sr (2+), 3.65 eV for Sr on O (3+, spin 1/2), 1.61 eV for the O vacancy (+, spin 1/2), 6.21 eV for Y on O (3+), 3.58 eV for O on Sr (+, spin 1/2), 7.79 eV for Sr on O (2+), 5.13 eV for O on Y (+), 11.02 eV for Y on O (2+, spin 1/2) and 15.46 eV for Y on O (+). Y on Sr (+) has 6 O at 2.22 to 2.54 Å, where Sr had 6 O at 2.44 to 2.68 Å.", "n-type limit: −0.28 eV, counted from the conduction-band bottom into the gap, and so inside the band. Only with the Fermi level there would Sr on Y (−) cost nothing. In a gap this wide, the error in that edge leaves it open whether n-type doping is hindered. This is with chemical potentials, counted from the elements at 0 K, of 0.00 eV for Sr, −0.75 eV for Y and −5.95 eV for O, in equilibrium with elemental Sr, solid SrO from the Materials Project and solid Y₂O₃ from the Materials Project.", "In that growth, with the Fermi level at the conduction-band bottom, the formation energies, in the order in which the acceptors would pin it, are 0.28 eV for Sr on Y (−), 2.35 eV for the Y vacancy (3−), 1.67 eV for the Sr vacancy (2−), 5.63 eV for O on Y (5−), 5.40 eV for O on Sr (4−), 3.22 eV for interstitial O (2−), 7.43 eV for O on Y (4−, spin 1/2), 6.82 eV for O on Sr (3−, spin 1/2), 5.39 eV for the Y vacancy (2−, spin 1/2), 8.55 eV for O on Y (3−), 7.87 eV for O on Sr (2−), 5.20 eV for the Sr vacancy (−, spin 1/2), 5.42 eV for interstitial O (−, spin 1/2), 10.94 eV for O on Y (2−, spin 1/2), 7.64 eV for Y on O (−), 11.04 eV for O on Sr (−, spin 1/2) and 14.52 eV for O on Y (−). Sr on Y (−) has 6 O at 2.36 to 2.53 Å, where Y had 6 O at 2.20 to 2.38 Å.", "HSE06 often falls short in a gap this wide. DD-RSH-CAM, a hybrid whose exact exchange follows the crystal's screening in r²SCAN, puts the band edges 6.2 eV apart, by our DFT code and without spin–orbit coupling. In oxides that is often 0.5 eV or more too wide. With its edges in place of HSE06's, the same defects would give a p-type limit of 2.26 eV and an n-type limit of 0.21 eV. In our tests on four oxides and nitrides, published n-type limits lay within about 0.2 eV of DD-RSH-CAM's, and three p-type ones between the two hybrids'.", "O on Sr (2+), O on Y (3+) and O on Y (2+) are left out, since each doesn't hold that charge here, and takes electrons from the valence band or from distant atoms. Sr on O (2−), Sr on O (−), Y on O (3−) and Y on O (2−) are left out, since each doesn't hold that charge here, and gives electrons to the conduction band or to distant atoms. Whether a defect holds a charge was tested only in PBEsol or r²SCAN, so a state that is left out might be held with the Fermi level between r²SCAN's band edge and HSE06's. The n-type limit lies beyond r²SCAN's own band edge, so such a state could pin the Fermi level sooner. A hole or an electron in a wide orbital that is made of a band's own states is taken to move with that band's edge from r²SCAN to HSE06. The formation energies above include that change, which is 0.52 eV for Y on O (−).", "The remaining notes are on the crystal's structure and ground state.", "The crystal lies 32 meV per atom above another structure of this formula, a measured one (COD 2002282) in space group Pnma."]}, "run_times": {"this_property": ["Our DFT code, r²SCAN single point (14 atoms, 48 k-points): 9 s on 4 vCPUs (AMD EPYC).", "Our DFT code, HSE06 single point with band energies (14 atoms, 24 k-points, bands at 1 k-point): 30 s on 16 vCPUs (AMD EPYC).", "Our DFT code, r²SCAN single point with band energies (14 atoms, 96 k-points, bands at 4 k-points): 13 s on 4 vCPUs (AMD EPYC).", "Our DFT code, r²SCAN DFPT Γ-point phonons, permittivity and Born charges with their ground state (14 atoms, 48 k-points, further k-points of its own for the field's response): 28 s on 16 vCPUs (AMD EPYC).", "pydefect, finite-size charge corrections, 114 runs: 1 to 3 s each on 4 vCPUs, summing to 4.9 min.", "Our DFT code, r²SCAN DFPT permittivity and Born charges with their ground state (14 atoms, 48 k-points, further k-points of its own for the field's response): 13 s on 16 vCPUs (AMD EPYC).", "Our DFT code, RPA@r²SCAN dielectric matrix at one q-point with its ground state (14 atoms, 3 k-points, 868 empty bands, 150 eV screening cutoff): 13 s on 16 vCPUs (AMD EPYC).", "Our DFT code, DD-RSH-CAM single point (14 atoms, 24 k-points): 28 s on 16 vCPUs (AMD EPYC).", "Our DFT code, DD-RSH-CAM's screened stand-in single point with band energies (14 atoms, 24 k-points, bands at 1 k-point): 40 s on 16 vCPUs (AMD EPYC).", "Its runs, timed or not, include those on the perfect crystal, and any on an element, but not those behind its hull of competing phases."]}}